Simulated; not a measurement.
{"formula": "CsKReS4", "space_group": "P2_1/m", "property": "plasma frequency and Fermi velocity", "method": {"name": "r²SCAN+rVV10", "program": "The DFT code and BoltzTraP2 26.3.1", "known_error": "In our tests on 28 metals, its plasma frequencies missed the measured ones by 13% in the median and were mostly too high, most of all in the magnets Fe and FeSn, at 1.7 and 2.6 times the measured."}, "notes": ["BoltzTraP2 interpolated the bands from 2765 irreducible k-points. The sums over the Fermi surface are at 300 K, without spin–orbit coupling. The plasma frequency is Drude's, unscreened. All electrons are taken to have one mean free path λ, which isn't calculated. Correlations that make electrons heavier are left out.", "These are the figures of the magnetic order that is given, and can change much with that order.", "The remaining notes are on the crystal's structure and ground state.", "The magnetic orders were compared without spin–orbit coupling, which is strong on Re, and can change which is lowest.", "r²SCAN+rVV10 can give a metal moments that are too large, or that the real one lacks, and can choose the wrong order."], "caution": "The crystal's structure or ground state is in some doubt; see the notes after the results.", "values": {"plasma_frequency_eV": 0.69, "rms_fermi_velocity_1e5_m_per_s": 1.19, "resistivity_times_mean_free_path_1e-16_ohm_m2": 134, "lowest_plasma_frequency_eV": 0.5, "highest_plasma_frequency_eV": 0.89, "resistivity_times_mean_free_path_along_best_axis_1e-16_ohm_m2": 86.1, "resistivity_times_mean_free_path_along_worst_axis_1e-16_ohm_m2": 239, "spin_polarisation_of_current_percent": 100}, "structure": {"cell": {"a": 6.438, "b": 6.889, "c": 9.738, "beta": 107.21}, "sites": [["Cs", "2e", 0.2308, 0.25, 0.1099], ["K", "2e", 0.8012, 0.25, 0.5096], ["Re", "2e", 0.3787, 0.25, 0.7191], ["S", "2e", 0.2952, 0.25, 0.4839], ["S", "2e", 0.7288, 0.25, 0.8166], ["S", "4f", 0.2369, 0.5049, 0.786]], "relaxed_in": "r²SCAN+rVV10", "starting_structure": "a calculated one from the Alexandria database"}, "ground_state": {"method": "r²SCAN+rVV10", "program": "dft", "energy_above_hull_meV_per_atom": 17, "magnetic_order": "ferromagnetic", "kind_of_order_is_decided_in_this_method": false}, "notes_on_the_results": {"notes": ["The plasma frequency is 0.89 eV along b, 0.61 at 10° from the normal to the bc plane and 0.50 at 10° from c, with a root mean square of 0.69.", "The resistivity times λ is 86.1 × 10⁻¹⁶ Ω m² along b, 153 at 9° from the normal to the bc plane and 239 at 9° from c, with a harmonic mean of 134.", "The mean plasma frequency is 0.69 eV for the majority spin and 0.00 eV for the minority spin, which add in squares. In these sums the two spins have 0.37 and 0.00 states per eV and atom. With one relaxation time, the current's spin polarisation is 100%, in favour of the majority spin.", "The remaining notes are on the crystal's structure and ground state.", "The magnetic order is undecided, since the lowest states are too close to rank with confidence."]}, "run_times": {"this_property": ["r²SCAN+rVV10 single point with band energies, 11 runs (14 atoms, 240 k-points, spin-polarised): from 38 s (bands at 320 k-points) to 3.0 min (bands at 921 k-points) on 16 vCPUs, summing to 17 min.", "BoltzTraP2, band interpolation and Boltzmann transport, 5 runs (14 atoms, 6 bands): from 2 s (158 irreducible k-points) to 37 s (2,765 irreducible k-points) on 4 vCPUs (AMD EPYC), summing to 50 s.", "Together these used 4.5 vCPU-hours."]}}